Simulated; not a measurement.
{"formula": "Eu2(CN2)Cl2", "space_group": "C2/m", "property": "lattice thermal conductivity", "of": {"temperature_K": 300}, "method": {"name": "the phonons' Boltzmann equation with three-phonon, four-phonon and isotope scattering but none by spins, and wave-like tunnelling between branches, on forces from r²SCAN", "program": "The DFT code, phono3py 4.13 and FourPhonon 1.3, with our own scripts for the force constants", "known_error": "In our test of r²SCAN near 300 K on 44 crystals that are bonded in three dimensions, it lay typically 13% above single crystals' measured values and 50% above polycrystals', and one in ten was off by a factor of 2. None of those was a metal or a magnet, or held hydrogen."}, "notes": ["The conductivity is a mean over directions, for the perfect lattice as it is at 0 K, whether or not that survives to this temperature.", "The force constants were fitted to the forces in 206 randomly displaced supercells, with Born charges found by perturbation theory with PBEsol+U, on the crystal as relaxed in that, with a U of 8.8 eV on Eu.", "The forces are those of the ferromagnetic state that was calculated, at 0 K. Heat that the spins carry is left out, and so is their scattering of phonons. That scattering would lower the lattice's part, above all where the spins are disordered. In our test at 300 K, MnF₂, MnO and MnTe, and NiO and Fe₂O₃ with a U, came out at 0.7 to 1.4 times their measured conductivities, but Cr₂O₃ at 3.4 times.", "The strongest bonds set the cubic forces' share, which says little of a loosely held atom.", "The carriers' medians are weighted by the heat that each mode carries, and that of the free path needn't be the product of the other two. These medians follow whichever modes still carry the heat, so more scattering can raise them.", "Branches are counted from the lowest at each wavevector.", "The phonons' mesh has 1,638 wavevectors, and a listed mode's share of the heat is that of all its equivalent wavevectors together. The modes nearest Γ also stand for the longer waves that the mesh misses, so their shares, and those of the lowest frequencies, depend on the mesh.", "Tunnelling between branches is in the conductivity, and is left out of the shares of the heat and of the medians.", "The heat capacity and the diffusivity too are the vibrations' alone.", "Wavevectors q are in the reciprocal axes of the conventional cell.", "The remaining notes are on the crystal's structure and ground state.", "r²SCAN can make the volume of a compound of divalent Eu 5% too small.", "r²SCAN puts europium's filled 4f states too high, so the real gap may be much wider than r²SCAN's.", "r²SCAN can choose the wrong magnetic order, or give one to a crystal that really has none."], "caution": "Some of these results are doubtful; see the notes after them.", "values": {"conductivity_W_per_m_K": 3.7, "conductivity_by_axis_W_per_m_K": {"a": 4.3, "b": 3.9, "c": 2.9}, "principal_conductivities_W_per_m_K": [2.8, 3.9, 4.3], "isotopically_pure_conductivity_W_per_m_K": 3.7, "conductivity_in_100_nm_grains_W_per_m_K": 2.5, "conductivity_by_axis_within_one_100_nm_grain_W_per_m_K": {"a": 2.9, "b": 2.7, "c": 1.9}, "frequency_below_which_heat_is_carried_in_100_nm_grains_cm-1": {"50%": 54, "90%": 113}, "percent_of_heat_by_the_lowest_three_branches_in_100_nm_grains": 72, "lattice_thermal_diffusivity_mm2_per_s": 2.3, "isochoric_heat_capacity_MJ_per_m3_K": 1.64, "heat_carriers": {"median_free_path_nm": 31, "median_speed_km_per_s": 1.9, "median_lifetime_ps": 15, "percent_of_heat_capacity_that_carries_half_the_heat": 1.3}, "frequency_below_which_heat_is_carried_cm-1": {"50%": 43, "90%": 96}, "percent_of_heat_by_frequency_cm-1": {"0 to 20": 17, "20 to 40": 30, "40 to 60": 23, "60 to 80": 13, "80 to 100": 7, "100 to 120": 3, "120 to 140": 1, "over 140": 5}, "percent_of_heat_by_branch": {"1": 27, "2": 24, "3": 29, "4": 6, "5": 5, "6": 3, "7 to 21": 6}, "modes_that_carry_the_most_heat": [{"branch": 3, "at": "q = (0, 1/13, 0)", "equivalent_wavevectors": 2, "frequency_cm-1": 22, "speed_km_per_s": 3.6, "lifetime_ps": 110, "percent_of_heat": 2.9}, {"branch": 3, "at": "q = (1/7, 1/13, 0)", "equivalent_wavevectors": 4, "frequency_cm-1": 30, "speed_km_per_s": 3.8, "lifetime_ps": 38, "percent_of_heat": 1.8}, {"branch": 3, "at": "q = (1/7, 0, −1/9)", "equivalent_wavevectors": 2, "frequency_cm-1": 31, "speed_km_per_s": 4.6, "lifetime_ps": 50, "percent_of_heat": 1.7}, {"branch": 3, "at": "q = (1/7, 0, 0)", "equivalent_wavevectors": 2, "frequency_cm-1": 23, "speed_km_per_s": 4.6, "lifetime_ps": 48, "percent_of_heat": 1.6}, {"branch": 2, "at": "q = (1/7, 1/13, 0)", "equivalent_wavevectors": 4, "frequency_cm-1": 18, "speed_km_per_s": 2.2, "lifetime_ps": 100, "percent_of_heat": 1.6}, {"branch": 3, "at": "q = (0, 0, 1/9)", "equivalent_wavevectors": 2, "frequency_cm-1": 19, "speed_km_per_s": 3.6, "lifetime_ps": 72, "percent_of_heat": 1.6}, {"branch": 3, "at": "q = (0, 1/13, 1/9)", "equivalent_wavevectors": 4, "frequency_cm-1": 29, "speed_km_per_s": 3.5, "lifetime_ps": 39, "percent_of_heat": 1.6}, {"branch": 1, "at": "q = (0, 0, 1/9)", "equivalent_wavevectors": 2, "frequency_cm-1": 10, "speed_km_per_s": 1.8, "lifetime_ps": 270, "percent_of_heat": 1.5}], "heat_capacity_weighted_anharmonic_linewidth_percent_of_frequency": 2.1, "cubic_forces_at_classical_thermal_displacements_percent_of_harmonic": 18, "four_phonon_percent_of_heat_carrying_phonons_scattering": 10, "tunnelling_percent_of_conductivity": 3}, "structure": {"cell": {"a": 9.626, "b": 4.192, "c": 7.188, "beta": 98.31}, "sites": [["Eu", "4i", 0.3185, 0, 0.23], ["C", "2a", 0, 0, 0], ["N", "4i", 0.1158, 0, 0.9466], ["Cl", "4i", 0.3714, 0, 0.6501]], "relaxed_in": "r²SCAN", "starting_structure": "a measured one from the Crystallography Open Database"}, "ground_state": {"method": "r²SCAN", "program": "dft", "energy_above_hull_meV_per_atom": 0, "magnetic_order": "ferromagnetic"}, "notes_on_the_results": {"notes": ["The direction of the lowest principal value lies 6° from the normal to a and b.", "The conductivity would be 1% lower in the relaxation-time approximation.", "Our own correction for the longest sound waves, which phono3py's mesh samples poorly, gives 11% of the conductivity.", "The grains' walls are taken to scatter every phonon. The conductivity in grains includes 0.10 W/(m K) of tunnelling, which was calculated again with the walls' scattering added to the modes' widths. The values by axis within one grain include tunnelling.", "No value is given without four-phonon scattering, since it came out over three times as high or unphysical, as can happen where a mode has almost no three-phonon decay on the mesh.", "By the fitted force constants, the lowest optical mode at Γ is 72 cm⁻¹, moving the atoms mostly along b, with 89% of its kinetic energy on Eu; and the lowest mode of the waves that double the cell, at q = (0, 0, 1/2), is 30 cm⁻¹, moving the atoms mostly along b, with 79% of its kinetic energy on Eu and 11% on Cl. Under 40 cm⁻¹ the fit can be off by tens of cm⁻¹, and can hide a weak instability. A mode can be low because its atoms are heavy, so these shares needn't show which atom is held most loosely.", "A separate calculation of its harmonic spectrum, by frozen waves, found no imaginary mode at its own wavevectors."]}, "run_times": {"this_property": ["Drawing of randomly displaced supercells: 2 s on 4 vCPUs (AMD EPYC).", "r²SCAN single point, 164 runs (spin-polarised): from 11 s (21 atoms, 16 k-points) to 35 s (35 atoms, 16 k-points) on 16 vCPUs (AMD EPYC), summing to 52 min.", "r²SCAN single point, 46 runs (spin-polarised): from 23 s (21 atoms, 2×2×2 k-mesh) to 46 s (28 atoms, 2×2×2 k-mesh) on 4 vCPUs (AMD EPYC), summing to 29 min.", "PBEsol+U single point, 2 runs (7 atoms, spin-polarised): 9 s (72 k-points) and 21 s (288 k-points) on 4 vCPUs (AMD EPYC).", "PBEsol+U relaxation (7 atoms, 72 k-points, spin-polarised, 5 steps): 15 s on 4 vCPUs (AMD EPYC).", "PBEsol+U single point with band energies (7 atoms, 288 k-points, bands at 141 k-points, spin-polarised): 12 s on 16 vCPUs (AMD EPYC).", "PBEsol+U single point with band energies (7 atoms, 288 k-points, bands at 10 k-points, spin-polarised): 22 s on 4 vCPUs (AMD EPYC).", "PBEsol+U DFPT permittivity and Born charges with their ground state (7 atoms, 72 k-points, further k-points of its own for the field's response, spin-polarised): 18 s on 16 vCPUs (AMD EPYC).", "phono3py and FourPhonon, phonon Boltzmann transport with three-phonon scattering and randomly sampled four-phonon processes, after a fit of force constants to given forces (7 atoms, 1,638 three-phonon q-points): 9.9 min on 16 vCPUs (AMD EPYC).", "Together these used 19 vCPU-hours."]}}